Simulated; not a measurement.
{"formula": "CuMgVO4", "space_group": "Cmcm", "property": "point defect", "of": {"defect": "N on O's site", "site": ["O", "8f", 0, 0.2412, 0.5299]}, "method": {"name": "HSE06 supercell at one k-point, with the atoms held where r²SCAN left them after a search in PBEsol, and corrected for its size", "program": "VASP 6.6.1, with our DFT code for the band gap and the permittivities, and pydefect 0.10.1 for the correction", "known_error": "Only two deep acceptors' levels were checked, which were 0.06 and 0.13 eV deeper than measured; it binds localised holes less deeply than our study in r²SCAN, by up to 2 eV in the widest gaps."}, "notes": ["Only the nearest neighbours are listed, so longer bonds may be left out.", "In such a compound of V, HSE06's gap may be too wide as well as too narrow, and the levels' depths err with it.", "The remaining notes are on the crystal's structure and ground state.", "r²SCAN binds monovalent Cu in oxides too weakly against divalent Cu and the metal, by about 0.1 eV for each Cu atom in our test against measurement. So it makes Cu₂O unstable against CuO and Cu, though the real one is stable.", "r²SCAN puts Cu's and Ag's filled d levels too high, so such a compound's gap is typically 0.8 to 1.5 eV too narrow, and can close."], "caution": "Some of these results are doubtful; see the notes after them.", "structure": {"cell": {"a": 5.7, "b": 8.624, "c": 6.246}, "sites": [["Cu", "4c", 0, 0.3362, 0.25], ["Mg", "4a", 0, 0, 0], ["V", "4c", 0, 0.6436, 0.25], ["O", "8f", 0, 0.2412, 0.5299], ["O", "8g", 0.2479, 0.0231, 0.25]], "relaxed_in": "r²SCAN", "starting_structure": "a calculated one from the Materials Project"}, "values": {"host_band_gap_eV": 2.64, "stable_charges": [0, -1], "further_charges_may_be_stable": true, "transition_levels": [{"charges": "0/-1", "above_valence_band_eV": 0.92, "below_conduction_band_eV": 1.72}]}, "ground_state": {"method": "r²SCAN", "program": "our DFT code", "energy_above_hull_meV_per_atom": 19, "magnetic_order": "none"}, "notes_on_the_results": {"notes": ["Charges from +1 to −1 were calculated, in a supercell of 84 atoms whose images lie 9.6 Å apart. There, at one mean-value k-point, away from Γ, VASP relaxed ten defect structures with PBEsol, and then, with r²SCAN, the best at each charge that the defect held. A relaxation stops, often at its first step in the second functional, once it is predicted to gain under 4 meV more in the first or 8 meV in the second, and that gain is counted. One that runs out of steps may have up to 50 meV left. The size correction (after Kumagai and Oba) uses a static permittivity of 9.6 to 16.5 by axis. Of two sites it is on the one that is lowest at a charge of −1, by 0.08 eV in PBEsol. Its other charges were started only there, and on another site its levels may differ.", "VASP then ran HSE06 on two of the defect's structures and on the perfect cell, with the atoms held. Those are the states that were stable in r²SCAN or might become so, and the hybrid hasn't tested any other charge. The valence-band top is the perfect cell's highest level, moved by r²SCAN's step from its k-point to the true top, and the gap of 2.6 eV is HSE06's by our DFT code.", "As the Fermi level rises through the gap, the defect's charge goes from 0 to −1. (0/−1) lies 0.92 eV above the valence-band top and 1.72 eV below the conduction-band bottom. No positive state was found to be stable in the gap (but no starting structure put a second hole into the first one's distortion).", "Counting from the valence-band top, the study from r²SCAN's energies, in the same gap, has (0/−1) at 0.75 eV. That study's energy at a charge of 0 isn't plain r²SCAN's, whose self-interaction tends to spread a carrier. The trapped hole's energy is taken from its orbital, as calculated in the same structure without that carrier.", "At a charge of −1, it has 1 V at 1.68 Å and 1 Cu at 1.85 Å, where O had 1 V at 1.70 Å and 1 Cu at 1.93 Å. At a charge of 0, with one unpaired electron and 52% of the atoms' spin on one Cu, it has 1 V at 1.72 Å and 1 Cu at 1.87 Å, where O had 1 V at 1.70 Å and 1 Cu at 1.93 Å, and one Cu atom has moved 0.9 Å towards the defect's site.", "At a charge of −1, HSE06 leaves a force of 1.4 eV/Å, net of any in the perfect cell, on an atom, so that state might gain up to some tenths of an eV by relaxing. With self-interaction taken out, the study in r²SCAN traps a hole 0.75 eV from the valence-band top, at a charge of 0. Methods can differ by half an eV or more on such a carrier, even on one structure."]}, "run_times": {"this_property": ["Our DFT code, r²SCAN single point (14 atoms, 60 k-points): 9 s on 4 vCPUs (AMD EPYC).", "Our DFT code, HSE06 single point with band energies (14 atoms, 180 k-points, bands at 3 k-points): 1.7 min on 16 vCPUs (AMD EPYC).", "Our DFT code, r²SCAN single point with band energies (14 atoms, 180 k-points, bands at 4 k-points): 14 s on 4 vCPUs (AMD EPYC).", "Our DFT code, r²SCAN DFPT Γ-point phonons, permittivity and Born charges with their ground state (14 atoms, 128 k-points, further k-points of its own for the field's response): 36 s on 16 vCPUs (AMD EPYC).", "pydefect, finite-size charge corrections, 17 runs: 2 to 5 s each on 4 vCPUs (AMD EPYC), summing to 53 s.", "Its runs, timed or not, include those on the perfect crystal, and the semilocal search for the defect's structures."]}}